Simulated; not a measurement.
{"formula": "C15H24N2O4", "space_group": "P1", "property": "relaxed structure and formation energy", "method": {"name": "r²SCAN+rVV10", "program": "dft", "known_error": "On molecular and organic crystals with hydrogen in our tests, none with a Hubbard U, it put 14 formation energies 0.1 eV per atom below their measured enthalpies, and made volumes 5% too small, on average. Its competing phases and elements may have used any of our builds. Put on one zero, their energies agreed within 0.13 meV per atom in nine of ten, but about one magnetic run in fifty ended in another state."}, "notes": ["The hull is built from a list of measured and predicted phases of these elements, in the same method. Most of those were relaxed by a learned potential and then loosely by DFT, which in a few left the potential's cell as it was.", "The formation energy leaves out zero-point energy, which matters with so much hydrogen, and in our tests those of compounds rich in N–H bonds lay 0.06 to 0.19 eV per atom below their measured enthalpies.", "The cohesive energy is relative to free atoms, and not to free molecules.", "An organic compound can lie far above the hull and still keep, since its bonds change only over high barriers.", "The groups are judged by their atoms' distances, and leave out bonds to metals.", "A label such as C1 counts that element's sites, in the structure's order.", "The formation energy is relative to graphite, H₂ molecules, O₂ molecules and N₂ molecules.", "Our list of phases has no other structure of this formula, so none was compared.", "In a crystal of molecules, the gap in r²SCAN+rVV10 was typically 35 to 45% narrower than by G₀W₀ in our tests."], "caution": "Some of these results are doubtful; see the notes after them.", "values": {"formation_energy_eV_per_atom": -0.329, "energy_above_hull_meV_per_atom": 94, "cohesive_energy_eV_per_atom": 4.61, "band_gap_eV": 4.3, "gap_is_direct": false, "least_direct_gap_eV": 4.45, "density_g_per_cm3": 1.37, "volume_Å3_per_atom": 7.98, "magnetic_order": "none", "covalent_groups_of_non_metals_per_formula_unit": {"C9H11NO2": 1, "C6H13NO2": 1}, "dimensions_of_bonding": 0, "is_polar": true, "nearest_neighbours_Å": {"H–N": 1.03, "C–H": 1.08, "C–O": 1.25, "C–C": 1.39}, "neighbours": {"C1, C6, C7, C8 and C12": "1 H at 1.08 to 1.09 Å and 2 C at 1.39 Å (C–C–C 119 to 121°)", "C2 and C5": "3 H at 1.09 to 1.10 Å and 1 C at 1.52 to 1.53 Å", "C3 and C4": "2 H at 1.09 Å (107 to 108° apart) and 2 C at 1.50 to 1.53 Å (C–C–C 113 to 115°)", "C9": "1 H at 1.10 Å and 3 C (2 at 1.53 and 1 at 1.54 Å)", "C10 and C15": "1 H at 1.09 Å, 1 N at 1.49 Å and 2 C at 1.53 to 1.54 Å", "C11 and C14": "2 O at 1.25 to 1.26 Å (126° apart) and 1 C at 1.53 to 1.54 Å", "C13": "3 C (2 at 1.39 and 1 at 1.50 Å)", "H1, H2, H3, H5, H7, H8, H10, H12, H13, H15, H17, H18, H19, H20, H21, H22, H23 and H24": "1 C at 1.08 to 1.10 Å", "H4, H9, H11 and H16": "1 N at 1.03 to 1.04 Å, facing 1 O at 1.79 to 1.90 Å (N–H···O 156 to 176°)", "H6 and H14": "1 N at 1.05 to 1.06 Å, facing 1 O at 1.67 to 1.70 Å (N–H···O 177 to 178°)", "O1, O2, O3 and O4": "1 C at 1.25 to 1.26 Å", "N1 and N2": "3 H at 1.03 to 1.06 Å and 1 C at 1.49 Å"}, "lowest_mixture_of_other_formulas": [{"formula": "NH3·H2O", "space_group": "Pbca", "share_of_atoms": 0.311, "formation_energy_eV_per_atom": -0.675}, {"formula": "CH4", "space_group": "I-43m", "share_of_atoms": 0.278, "formation_energy_eV_per_atom": -0.258, "structure_is_from": "the Materials Project"}, {"formula": "C", "share_of_atoms": 0.278}, {"formula": "H2O", "space_group": "R-3", "share_of_atoms": 0.133, "formation_energy_eV_per_atom": -1.067, "structure_is_from": "the Materials Project"}], "energy_above_that_mixture_meV_per_atom": 94}, "measured": ["Measured at an unlisted temperature: a = 5.232 Å, b = 5.423 Å, c = 14.459 Å, α = 85.94°, β = 85.34° and γ = 70.42° (Acta Crystallographica C, 2009; COD 2017146). The relaxed volume is 6.7% smaller. In the measured cell, the relaxed fractional coordinates put every atom but H within 0.29 Å of its measured place, and every H within 0.59 Å. A measured place of H is often rough, above all where it was found with X-rays, which hardly see H and put it too near the atom that it is bonded to.", "Measured: volume 8.55 Å³/atom (296 K, diffraction)."], "structure": {"cell": {"a": 5.097, "b": 5.411, "c": 13.987, "alpha": 86.77, "beta": 81.59, "gamma": 70.17}, "sites": [["C", "1a", 0, 0, 0], ["C", "1a", -0.0895, 0.517, 0.7204], ["C", "1a", -0.0625, 0.6435, 0.6213], ["C", "1a", 0.0676, 0.2953, 0.1187], ["C", "1a", 0.4405, 0.9683, 0.6366], ["C", "1a", 0.5417, 0.3941, 0.9417], ["C", "1a", 0.6327, 0.1486, 0.8987], ["C", "1a", 0.6781, 0.4419, 0.0141], ["C", "1a", 0.6597, 0.7404, 0.579], ["C", "1a", 0.7087, 0.8125, 0.4713], ["C", "1a", 0.7145, 0.0934, 0.4557], ["C", "1a", 0.863, 0.9511, 0.9281], ["C", "1a", 0.9105, 0.2452, 0.0436], ["C", "1a", 0.9305, 0.9824, 0.2429], ["C", "1a", 0.9467, 0.2594, 0.2235], ["H", "1a", 0.0109, 0.8098, 0.6255], ["H", "1a", 0.0701, 0.497, 0.112], ["H", "1a", 0.095, 0.501, 0.5716], ["H", "1a", 0.0821, 0.2697, 0.3572], ["H", "1a", 0.1807, 0.8475, 0.023], ["H", "1a", 0.1363, 0.5034, 0.2771], ["H", "1a", 0.1102, 0.4524, 0.7501], ["H", "1a", 0.2865, 0.1636, 0.1075], ["H", "1a", 0.3439, 0.1835, 0.2651], ["H", "1a", 0.2557, 1.0591, 0.6], ["H", "1a", 0.2878, 0.9023, 0.4458], ["H", "1a", 0.3645, 0.5489, 0.9178], ["H", "1a", 0.3692, 0.9039, 0.708], ["H", "1a", 0.493, 0.5814, 0.4262], ["H", "1a", 0.5249, 0.1123, 0.8425], ["H", "1a", 0.5269, 0.82, 0.3473], ["H", "1a", 0.5306, 0.1209, 0.6464], ["H", "1a", 0.6085, 0.6337, 0.0476], ["H", "1a", 0.5807, 0.5746, 0.5809], ["H", "1a", 0.7381, 0.4058, 0.2411], ["H", "1a", 0.7539, 0.6517, 0.7723], ["H", "1a", 0.8472, 0.3443, 0.7168], ["H", "1a", 0.9342, 0.7589, 0.8953], ["H", "1a", 0.9102, 0.6764, 0.4388], ["O", "1a", 0.1512, 0.8076, 0.2634], ["O", "1a", 0.4978, 0.2655, 0.4317], ["O", "1a", 0.7015, 0.9495, 0.2359], ["O", "1a", 0.9369, 0.1321, 0.4691], ["N", "1a", 0.1386, 0.3071, 0.2852], ["N", "1a", 0.4885, 0.7775, 0.4199]], "relaxed_in": "r²SCAN+rVV10", "before_relaxation": {"source": "a measured one from the Crystallography Open Database", "space_group": "P1", "cell": {"a": 5.232, "b": 5.423, "c": 14.459, "alpha": 85.94, "beta": 85.34, "gamma": 70.42}, "sites": [["C", "1a", 0, 0, 0], ["C", "1a", 0.0005, 0.4783, 0.7132], ["C", "1a", 0.0039, 0.5985, 0.6158], ["C", "1a", 0.0803, 0.2629, 0.1206], ["C", "1a", 0.5254, 0.9165, 0.627], ["C", "1a", 0.5447, 0.374, 0.9457], ["C", "1a", 0.6388, 0.1519, 0.9006], ["C", "1a", 0.6867, 0.4144, 0.0184], ["C", "1a", 0.7304, 0.6945, 0.5734], ["C", "1a", 0.7593, 0.7699, 0.47], ["C", "1a", 0.7658, 0.0494, 0.451], ["C", "1a", 0.8618, 0.9616, 0.9267], ["C", "1a", 0.9189, 0.2258, 0.0453], ["C", "1a", 0.9563, 0.9504, 0.2421], ["C", "1a", 0.9737, 0.2264, 0.2206], ["H", "1a", 0.0711, 0.7447, 0.6166], ["H", "1a", 0.0911, 0.4383, 0.1123], ["H", "1a", 0.1306, 0.4693, 0.5762], ["H", "1a", 0.1328, 0.2283, 0.3426], ["H", "1a", 0.1538, 0.8653, 0.0183], ["H", "1a", 0.1658, 0.4393, 0.2726], ["H", "1a", 0.1834, 0.4033, 0.7322], ["H", "1a", 0.2639, 0.1408, 0.1124], ["H", "1a", 0.3488, 0.1643, 0.2666], ["H", "1a", 0.3601, 0.9823, 0.5952], ["H", "1a", 0.3638, 0.8433, 0.4406], ["H", "1a", 0.3845, 0.5025, 0.9289], ["H", "1a", 0.488, 0.8517, 0.6884], ["H", "1a", 0.5358, 0.5683, 0.4266], ["H", "1a", 0.5484, 0.1298, 0.8507], ["H", "1a", 0.5618, 0.7813, 0.3556], ["H", "1a", 0.5992, 0.055, 0.6313], ["H", "1a", 0.6217, 0.5715, 0.0485], ["H", "1a", 0.6598, 0.5477, 0.5781], ["H", "1a", 0.7937, 0.3573, 0.2318], ["H", "1a", 0.8977, 0.6113, 0.7549], ["H", "1a", 0.9185, 0.344, 0.7145], ["H", "1a", 0.924, 0.8048, 0.8964], ["H", "1a", 0.9316, 0.6495, 0.4445], ["O", "1a", 0.1744, 0.7751, 0.2599], ["O", "1a", 0.5499, 0.2233, 0.4299], ["O", "1a", 0.7294, 0.9231, 0.2403], ["O", "1a", 0.9881, 0.0853, 0.4595], ["N", "1a", 0.1684, 0.271, 0.2817], ["N", "1a", 0.536, 0.7374, 0.419]]}}, "notes_on_the_results": {"notes": ["DFT reaches this structure both by itself and after a learned potential has taken the relaxation's first steps. No distortion of lower symmetry was looked for, except any that an order of spins or orbitals brings, so the crystal may be unstable against one.", "The crystal's relaxation moved far from the starting structure.", "Its volume ends 7% smaller than in the measured structure from which it began. The calculation leaves out thermal and zero-point expansion.", "The strongest bonds, judged by their lengths, form separate C₉H₁₁O₂N and C₆H₁₃O₂N groups, and the shortest contact between those is H–O at 1.67 Å. That joins two of one kind of part, and not parts of different kinds. Between atoms other than H it is O–N at 2.73 Å.", "No moments survive from a start with parallel spins.", "The band gap is indirect, from the zone-boundary point k = (0.5, 0.5, 0) to the zone-boundary point k = (0, 0, 0.5). The least direct gap lies at the zone-boundary point k = (0.5, 0.5, 0). Here k is in the reciprocal axes of the conventional cell."]}, "run_times": {"relaxation_and_ground_state": ["The learned potential PET-MAD, first guess at the structure, which DFT may not use (45 atoms): 47 s on 4 vCPUs (AMD EPYC).", "r²SCAN+rVV10 single point, 2 runs (45 atoms, 32 k-points, spin-polarised): 10 to 15 s each on 16 vCPUs (AMD EPYC).", "r²SCAN+rVV10 relaxation, 6 runs (45 atoms): from 9 s (24 k-points, 2 steps) to 42 s (32 k-points, 14 steps) on 16 vCPUs (AMD EPYC), summing to 2.4 min.", "r²SCAN+rVV10 single point with band energies, 3 runs (45 atoms, 30 k-points): from 7 s (bands at 15 k-points) to 24 s (bands at 152 k-points) on 16 vCPUs (AMD EPYC), summing to 44 s.", "Together these used 59 vCPU-minutes."]}}